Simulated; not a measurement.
{"material": "amorphous Ge₅₀Si₁₁Sb₉S₃₀", "nominal_atomic_percent": {"Ge": 50.0, "S": 30.0, "Sb": 9.0, "Si": 11.0}, "how_its_cells_were_made": "A learned potential (a NEP) cooled 6 melts of about 100 atoms (starting temperature 1200 K) at 0.7 K/ps, under 0.3 GPa, and another, PET-MAD, annealed them. VASP, in r²SCAN+rVV10 without spin, then relaxed each glass's atoms and volume at 0 K. The melts were cooled under a load, which was chosen to bring six trial glasses near their measured densities. So fast a quench leaves more disorder than a real glass has, and the composition may really crystallise or unmix.", "cells": 6, "density": {"method": "The volume that VASP's r²SCAN+rVV10 gave after the learned potential's quench.", "known_error": "It was about 4% under the measured density in 32 chalcogenide glasses and films.", "g_per_cm3": 4.05}, "thermal_conductivity": {"method": "Calculated by the harmonic theory of Allen and Feldman, in r²SCAN+rVV10 without spin, by our plane-wave PAW DFT code. That relaxed each cell's atoms again at its volume, to 0.003 eV/Å, and found its force constants by perturbation theory, at 300 eV and Γ. They were interpolated to 4×4×4 wavevectors, with the long-ranged forces of the Born charges. Those forces are left out in cells 2, 4, 5 and 6, and the levels there are smeared by 0.05 eV. A mode's diffusivity sums its couplings to the others by the heat flux, and we gave that sum's delta function a Gaussian's standard deviation of 0.57 to 0.64 meV, which is four spacings of the lower half of the modes. The modes have Bose–Einstein statistics, and the structure is frozen at every temperature. Anharmonicity, the long free paths of sound waves, any electrons' heat and a film's interfaces are left out.", "known_error": "It usually reads low, and it failed its check on changes. For about 35 chalcogenide glasses and films at room temperature, it gave a median of about 0.75 of the measured value, and 0.6 to 1.15 for eight in ten. Most bulk selenides read about 0.7, as did Ge₂Sb₂Te₅, the best-measured film, while one laboratory's films and two Te-rich glasses mostly read high. It followed the changes among bulk Ge–Ga–Se glasses, but among like tellurides it did worse than assuming none. Other temperatures are unchecked, and many such glasses soften or crystallise below 600 K.", "numerical_tests": "In tests on about ten chalcogenide cells, another k-point moved the value at 300 K by up to 4%, and the recommended 500 eV by about 1% at most. Leaving out the Born charges' forces lowered it by 2 to 6%. VASP's force constants, with our own sum, gave 7% more in one cell. Twice the atoms moved GeSe₂'s by −1 ± 3%.", "at_300_k_w_per_m_k": 0.237, "its_standard_error_over_the_cells": 0.005, "by_cell_at_300_k_w_per_m_k": {"1": 0.242, "2": 0.218, "3": 0.239, "4": 0.253, "5": 0.246, "6": 0.225}, "thermal_diffusivity_at_300_k_mm2_per_s": 0.156, "by_temperature_w_per_m_k": {"100 K": 0.199, "150 K": 0.22, "200 K": 0.23, "250 K": 0.234, "300 K": 0.237, "400 K": 0.24, "500 K": 0.242, "600 K": 0.242}, "notes_on_the_results": {"cautions": ["Cell 5: Its response to a field was very uneven, or off by over 10% by the program's estimate, so it was run again without the field."]}}, "minimum_thermal_conductivity": {"method": "Cahill and Pohl's formula, for comparison, with the speeds of sound from Voigt's averages of VASP's r²SCAN+rVV10 elastic constants. For those a learned potential proposed how the ions follow a strain.", "known_error": "It reads high. For about 35 chalcogenides, the value at 300 K was a median 1.3 times the measured one, and 1.1 to 2.1 for eight in ten. Such cells' Young's moduli average about 14% under the measured ones, so the speeds are probably a little low.", "longitudinal_and_transverse_speeds_km_per_s": [3.71, 2.13], "at_300_k_w_per_m_k": 0.5, "at_high_temperature_w_per_m_k": 0.52}, "thermodynamics": {"method": "Our harmonic sums over the same r²SCAN+rVV10 modes of our DFT code, at constant volume.", "known_error": "They weren't checked against measurements. They leave out anharmonicity, expansion, the glass transition and the configurational entropy.", "heat_capacity_j_per_g_k": {"100 K": 0.234, "150 K": 0.3, "200 K": 0.338, "250 K": 0.361, "300 K": 0.375, "400 K": 0.391, "500 K": 0.4, "600 K": 0.404}, "vibrational_entropy_at_300_k_j_per_k_and_mole_of_atoms": 32.4, "zero_point_energy_mev_per_atom": 38.1}, "vibrations": {"method": "Our sums over the same harmonic r²SCAN+rVV10 modes and Allen–Feldman diffusivities of our DFT code, with the cells pooled. A participation ratio is 1 where all atoms share a mode's energy equally.", "known_error": "They weren't checked against measurements. In four cells of various glasses, VASP's wavenumbers agreed within about 5 cm⁻¹ (root mean square). So small a cell describes the lowest band poorly, and overstates a localised mode's participation ratio.", "columns": ["per cent of the modes", "their mean diffusivity in mm²/s", "per cent of the conductivity at 300 K", "their mean participation ratio at Γ", "per cent of the infrared intensity at Γ, by the Born charges of cells 1 and 3"], "by_wavenumber_per_cm": {"0 to 50": [5.7, 0.55, 22.1, 0.34, 0.6], "50 to 100": [21.1, 0.274, 40.6, 0.45, 3.5], "100 to 150": [14.7, 0.181, 18.3, 0.4, 4.7], "150 to 200": [13.3, 0.108, 9.6, 0.36, 5.2], "200 to 250": [14.3, 0.064, 5.9, 0.26, 5.5], "250 to 300": [11.0, 0.031, 2.1, 0.15, 10.4], "300 to 350": [6.3, 0.017, 0.6, 0.07, 13.6], "350 to 400": [4.1, 0.01, 0.2, 0.05, 5.8], "400 to 450": [1.7, 0.004, 0.0, 0.04, 6.5], "450 to 500": [2.8, 0.011, 0.1, 0.05, 19.8], "500 to 550": [3.2, 0.013, 0.2, 0.05, 16.0], "550 to 600": [1.5, 0.009, 0.1, 0.05, 8.3], "600 to 650": [0.3, 0.001, 0.0, 0.04, 0.2]}}, "run_times": ["r²SCAN+rVV10 relaxation, perturbation theory with a field and Allen–Feldman sums in our DFT code, 3 runs (96 to 98 atoms): 591 to 651 s each on 16 vCPUs (AMD EPYC).", "r²SCAN+rVV10 relaxation, perturbation theory and Allen–Feldman sums in our DFT code, 4 runs (98 to 102 atoms): 462 to 650 s each on 16 vCPUs (AMD EPYC)."]}